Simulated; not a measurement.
{"material": "amorphous Si₀.₈B₀.₂O₁.₉ on 4H-SiC", "family": "amorphous insulators on GaN and silicon carbide", "design": {"channel": "4H-SiC", "host": "Si", "guest": "B", "share": 0.2, "nitrogen": 0}, "what": "one periodic stack of amorphous Si₀.₈B₀.₂O₁.₉ and 4H-SiC(0001), with two interfaces", "formula": "B8C120H24O88Si152", "method": "Quenched from the melt with the learned potential PET-MAD, and partly relaxed in r²SCAN with the channel's inner planes held. The barriers use this stack's line-up, HSE06 edges for the channel, and dielectric-dependent PBE0 edges for the vibrating glass. The channel is two mirrored halves, whose backs are capped with hydrogen and face each other across a gap.", "check_against_measurements": {"summary": "Barriers for holes were compared with 18 photoemission values from three groups, mostly of simple oxides on GaN. A change of insulator within one group's values was 0.63 eV off, against 1.03 eV for predicting no change, but among the metal oxides alone it was hardly better than predicting no change. Barriers for electrons failed the same check (1.6 eV off, no better than no change), and oxynitrides, the interface's own dipole and the other properties are unchecked.", "properties": {"barrier for holes": {"bar": "missed, with an error in a change of 0.63 eV, where 0.5 was allowed and predicting no change gives 1.03", "least_change_taken_as_resolved": "0.65 eV"}}, "failed": {"barrier for electrons": "an error in a change of 1.63 eV, against a bar of 0.50 and 1.60 for predicting no change"}}, "known_limit": "Against 12 measured cases on GaN and SiC, ten of this method's conduction edges were within about 0.8 eV, as often high as low. MgO's was about 3 eV too low, and that of an oxide of Al and Ti 1.5 eV too high. So a change in the barrier for electrons between insulators was no better than predicting none.", "caveats": ["By our own rule, a cell is partly crystallised if its cations' strongest Bragg peak is over half a perfect crystal's. Glassy ones have 0.15 to 0.4 of it, and some lie between.", "The hybrid's gaps of these glasses can miss those of real films by about 2 eV either way. Silica's is 9.9 eV against a measured 8.9 (Afanas'ev and Stesmans, 2000), and MgO's barriers on GaN are 2.3 eV for holes and 0.1 for electrons, against a measured 1.2 and 2.8 (Supardan and colleagues, 2019)."], "against_photoemission": "This very pair wasn't compared. In the check's SiO₂ on 4H-SiC, the insulator's conduction edge over the channel's valence edge is 0.13 eV above one group's measured value, and the barrier for holes is 0.88 eV above one group's measured value. This design may miss by another amount.", "quench_ps": 13.8, "partly_crystallised": false, "strongest_bragg_peak_of_the_cations": 0.164, "barriers_ev": {"electrons": 3.65, "holes": 3.33}, "r2scan_gap_at_one_k_point_ev": 1.867, "largest_force_left_ev_angstrom": 0.085, "structure_from_learned_potential": {"lattice_angstrom": [[9.228, 5.328, 0.0], [-9.228, 5.328, 0.0], [0.0, 0.0, 47.486]], "sites_fractional": [["Si", 0.0003, 0.4987, 0.5771], ["Si", 0.1698, 0.829, 0.5799], ["Si", 0.998, 0.0056, 0.5755], ["Si", 0.1665, 0.3361, 0.5767], ["Si", 0.337, 0.669, 0.5775], ["Si", 0.3316, 0.1651, 0.5762], ["Si", 0.5061, 0.5024, 0.5765], ["Si", 0.6624, 0.8322, 0.5771], ["Si", 0.5071, 0.0034, 0.5765], ["Si", 0.6585, 0.3305, 0.579], ["Si", 0.8407, 0.6807, 0.5782], ["Si", 0.8355, 0.1708, 0.5748], ["C", 0.1677, 0.6655, 0.5647], ["C", 0.3344, 0.9973, 0.5651], ["C", 0.1669, 0.1695, 0.5638], ["C", 0.3366, 0.5017, 0.5647], ["C", 0.4998, 0.8344, 0.5632], ["C", 0.4983, 0.3328, 0.5634], ["C", 0.6706, 0.6705, 0.5637], ["C", 0.8286, 0.9993, 0.5632], ["C", 0.6685, 0.1719, 0.5634], ["C", 0.8312, 0.503, 0.5671], ["C", 0.0085, 0.84, 0.5643], ["C", 0.0023, 0.3363, 0.562], ["Si", 0.1669, 0.6666, 0.5245], ["Si", 0.3329, 0.9986, 0.5246], ["Si", 0.1667, 0.1673, 0.5239], ["Si", 0.3337, 0.5003, 0.5243], ["Si", 0.4999, 0.8335, 0.5238], ["Si", 0.5, 0.3333, 0.5239], ["Si", 0.6677, 0.6676, 0.5241], ["Si", 0.8318, 0.9993, 0.5237], ["Si", 0.6667, 0.168, 0.5239], ["Si", 0.8323, 0.5003, 0.5252], ["Si", 0.0021, 0.8344, 0.5244], ["Si", 0.0006, 0.3341, 0.5233], ["C", 0.1667, 0.5, 0.5109], ["C", 0.3333, 0.8333, 0.5109], ["C", 0.1667, 1.0, 0.5109], ["C", 0.3333, 0.3333, 0.5109], ["C", 0.5, 0.6667, 0.5109], ["C", 0.5, 0.1667, 0.5109], ["C", 0.6667, 0.5, 0.5109], ["C", 0.8333, 0.8333, 0.5109], ["C", 0.6667, 1.0, 0.5109], ["C", 0.8333, 0.3333, 0.5109], ["C", 0.0, 0.6667, 0.5109], ["C", 0.0, 0.1667, 0.5109], ["Si", 0.1667, 0.5, 0.4711], ["Si", 0.3333, 0.8333, 0.4711], ["Si", 0.1667, 1.0, 0.4711], ["Si", 0.3333, 0.3333, 0.4711], ["Si", 0.5, 0.6667, 0.4711], ["Si", 0.5, 0.1667, 0.4711], ["Si", 0.6667, 0.5, 0.4711], ["Si", 0.8333, 0.8333, 0.4711], ["Si", 0.6667, 1.0, 0.4711], ["Si", 0.8333, 0.3333, 0.4711], ["Si", 0.0, 0.6667, 0.4711], ["Si", 0.0, 0.1667, 0.4711], ["C", 0.1667, 0.6667, 0.4578], ["C", 0.3333, 0.0, 0.4578], ["C", 0.1667, 0.1667, 0.4578], ["C", 0.3333, 0.5, 0.4578], ["C", 0.5, 0.8333, 0.4578], ["C", 0.5, 0.3333, 0.4578], ["C", 0.6667, 0.6667, 0.4578], ["C", 0.8333, 0.0, 0.4578], ["C", 0.6667, 0.1667, 0.4578], ["C", 0.8333, 0.5, 0.4578], ["C", 0.0, 0.8333, 0.4578], ["C", 0.0, 0.3333, 0.4578], ["Si", 0.1667, 0.6667, 0.418], ["Si", 0.3333, 0.0, 0.418], ["Si", 0.1667, 0.1667, 0.418], ["Si", 0.3333, 0.5, 0.418], ["Si", 0.5, 0.8333, 0.418], ["Si", 0.5, 0.3333, 0.418], ["Si", 0.6667, 0.6667, 0.418], ["Si", 0.8333, 0.0, 0.418], ["Si", 0.6667, 0.1667, 0.418], ["Si", 0.8333, 0.5, 0.418], ["Si", 0.0, 0.8333, 0.418], ["Si", 0.0, 0.3333, 0.418], ["C", 1.0, 0.5, 0.4049], ["C", 0.1667, 0.8333, 0.4049], ["C", 0.0, 0.0, 0.4049], ["C", 0.1667, 0.3333, 0.4049], ["C", 0.3333, 0.6667, 0.4049], ["C", 0.3333, 0.1667, 0.4049], ["C", 0.5, 0.5, 0.4049], ["C", 0.6667, 0.8333, 0.4049], ["C", 0.5, 1.0, 0.4049], ["C", 0.6667, 0.3333, 0.4049], ["C", 0.8333, 0.6667, 0.4049], ["C", 0.8333, 0.1667, 0.4049], ["Si", 1.0, 0.5, 0.365], ["Si", 0.1667, 0.8333, 0.365], ["Si", 0.0, 0.0, 0.365], ["Si", 0.1667, 0.3333, 0.365], ["Si", 0.3333, 0.6667, 0.365], ["Si", 0.3333, 0.1667, 0.365], ["Si", 0.5, 0.5, 0.365], ["Si", 0.6667, 0.8333, 0.365], ["Si", 0.5, 1.0, 0.365], ["Si", 0.6667, 0.3333, 0.365], ["Si", 0.8333, 0.6667, 0.365], ["Si", 0.8333, 0.1667, 0.365], ["C", 0.1667, 0.6667, 0.3517], ["C", 0.3333, 0.0, 0.3517], ["C", 0.1667, 0.1667, 0.3517], ["C", 0.3333, 0.5, 0.3517], ["C", 0.5, 0.8333, 0.3517], ["C", 0.5, 0.3333, 0.3517], ["C", 0.6667, 0.6667, 0.3517], ["C", 0.8333, 0.0, 0.3517], ["C", 0.6667, 0.1667, 0.3517], ["C", 0.8333, 0.5, 0.3517], ["C", 0.0, 0.8333, 0.3517], ["C", 0.0, 0.3333, 0.3517], ["H", 0.1667, 0.6667, 0.3292], ["H", 0.3333, 0.0, 0.3292], ["H", 0.1667, 0.1667, 0.3292], ["H", 0.3333, 0.5, 0.3292], ["H", 0.5, 0.8333, 0.3292], ["H", 0.5, 0.3333, 0.3292], ["H", 0.6667, 0.6667, 0.3292], ["H", 0.8333, 0.0, 0.3292], ["H", 0.6667, 0.1667, 0.3292], ["H", 0.8333, 0.5, 0.3292], ["H", 0.0, 0.8333, 0.3292], ["H", 0.0, 0.3333, 0.3292], ["Si", 0.9905, 0.498, 0.0011], ["Si", 0.1553, 0.8317, 0.9979], ["Si", 0.0014, 0.9971, 0.9991], ["Si", 0.1634, 0.344, 0.9991], ["Si", 0.3389, 0.6749, 0.9998], ["Si", 0.3322, 0.1729, 0.0001], ["Si", 0.4986, 0.5009, 0.9991], ["Si", 0.6718, 0.8496, 0.9986], ["Si", 0.4974, 0.0029, 0.0071], ["Si", 0.6618, 0.3374, 0.9998], ["Si", 0.834, 0.6732, 0.999], ["Si", 0.8369, 0.1678, 0.0015], ["C", 0.1655, 0.6681, 0.0114], ["C", 0.3281, 0.0006, 0.0118], ["C", 0.165, 0.1728, 0.0116], ["C", 0.3345, 0.5054, 0.0125], ["C", 0.5026, 0.8393, 0.0143], ["C", 0.4982, 0.3362, 0.0144], ["C", 0.6644, 0.6739, 0.0106], ["C", 0.8374, 0.003, 0.014], ["C", 0.6666, 0.1703, 0.0127], ["C", 0.8274, 0.5026, 0.0132], ["C", 0.9982, 0.8333, 0.0147], ["C", 0.9972, 0.3356, 0.0145], ["Si", 0.1661, 0.6668, 0.0522], ["Si", 0.3313, 0.9997, 0.0533], ["Si", 0.1661, 0.1682, 0.0522], ["Si", 0.3335, 0.5005, 0.0526], ["Si", 0.5008, 0.8337, 0.054], ["Si", 0.4998, 0.3345, 0.0534], ["Si", 0.6666, 0.6684, 0.0519], ["Si", 0.8346, 0.9998, 0.0531], ["Si", 0.6672, 0.168, 0.0536], ["Si", 0.832, 0.5009, 0.0529], ["Si", 0.9994, 0.8328, 0.0532], ["Si", 0.0001, 0.3334, 0.0535], ["C", 0.1667, 0.5, 0.0662], ["C", 0.3333, 0.8333, 0.0662], ["C", 0.1667, 1.0, 0.0662], ["C", 0.3333, 0.3333, 0.0662], ["C", 0.5, 0.6667, 0.0662], ["C", 0.5, 0.1667, 0.0662], ["C", 0.6667, 0.5, 0.0662], ["C", 0.8333, 0.8333, 0.0662], ["C", 0.6667, 1.0, 0.0662], ["C", 0.8333, 0.3333, 0.0662], ["C", 0.0, 0.6667, 0.0662], ["C", 0.0, 0.1667, 0.0662], ["Si", 0.1667, 0.5, 0.106], ["Si", 0.3333, 0.8333, 0.106], ["Si", 0.1667, 1.0, 0.106], ["Si", 0.3333, 0.3333, 0.106], ["Si", 0.5, 0.6667, 0.106], ["Si", 0.5, 0.1667, 0.106], ["Si", 0.6667, 0.5, 0.106], ["Si", 0.8333, 0.8333, 0.106], ["Si", 0.6667, 1.0, 0.106], ["Si", 0.8333, 0.3333, 0.106], ["Si", 0.0, 0.6667, 0.106], ["Si", 0.0, 0.1667, 0.106], ["C", 0.1667, 0.6667, 0.1193], ["C", 0.3333, 0.0, 0.1193], ["C", 0.1667, 0.1667, 0.1193], ["C", 0.3333, 0.5, 0.1193], ["C", 0.5, 0.8333, 0.1193], ["C", 0.5, 0.3333, 0.1193], ["C", 0.6667, 0.6667, 0.1193], ["C", 0.8333, 0.0, 0.1193], ["C", 0.6667, 0.1667, 0.1193], ["C", 0.8333, 0.5, 0.1193], ["C", 0.0, 0.8333, 0.1193], ["C", 0.0, 0.3333, 0.1193], ["Si", 0.1667, 0.6667, 0.1591], ["Si", 0.3333, 0.0, 0.1591], ["Si", 0.1667, 0.1667, 0.1591], ["Si", 0.3333, 0.5, 0.1591], ["Si", 0.5, 0.8333, 0.1591], ["Si", 0.5, 0.3333, 0.1591], ["Si", 0.6667, 0.6667, 0.1591], ["Si", 0.8333, 0.0, 0.1591], ["Si", 0.6667, 0.1667, 0.1591], ["Si", 0.8333, 0.5, 0.1591], ["Si", 0.0, 0.8333, 0.1591], ["Si", 0.0, 0.3333, 0.1591], ["C", 1.0, 0.5, 0.1722], ["C", 0.1667, 0.8333, 0.1722], ["C", 0.0, 0.0, 0.1722], ["C", 0.1667, 0.3333, 0.1722], ["C", 0.3333, 0.6667, 0.1722], ["C", 0.3333, 0.1667, 0.1722], ["C", 0.5, 0.5, 0.1722], ["C", 0.6667, 0.8333, 0.1722], ["C", 0.5, 1.0, 0.1722], ["C", 0.6667, 0.3333, 0.1722], ["C", 0.8333, 0.6667, 0.1722], ["C", 0.8333, 0.1667, 0.1722], ["Si", 1.0, 0.5, 0.2121], ["Si", 0.1667, 0.8333, 0.2121], ["Si", 0.0, 0.0, 0.2121], ["Si", 0.1667, 0.3333, 0.2121], ["Si", 0.3333, 0.6667, 0.2121], ["Si", 0.3333, 0.1667, 0.2121], ["Si", 0.5, 0.5, 0.2121], ["Si", 0.6667, 0.8333, 0.2121], ["Si", 0.5, 1.0, 0.2121], ["Si", 0.6667, 0.3333, 0.2121], ["Si", 0.8333, 0.6667, 0.2121], ["Si", 0.8333, 0.1667, 0.2121], ["C", 0.1667, 0.6667, 0.2254], ["C", 0.3333, 0.0, 0.2254], ["C", 0.1667, 0.1667, 0.2254], ["C", 0.3333, 0.5, 0.2254], ["C", 0.5, 0.8333, 0.2254], ["C", 0.5, 0.3333, 0.2254], ["C", 0.6667, 0.6667, 0.2254], ["C", 0.8333, 0.0, 0.2254], ["C", 0.6667, 0.1667, 0.2254], ["C", 0.8333, 0.5, 0.2254], ["C", 0.0, 0.8333, 0.2254], ["C", 0.0, 0.3333, 0.2254], ["H", 0.1667, 0.6667, 0.2479], ["H", 0.3333, 0.0, 0.2479], ["H", 0.1667, 0.1667, 0.2479], ["H", 0.3333, 0.5, 0.2479], ["H", 0.5, 0.8333, 0.2479], ["H", 0.5, 0.3333, 0.2479], ["H", 0.6667, 0.6667, 0.2479], ["H", 0.8333, 0.0, 0.2479], ["H", 0.6667, 0.1667, 0.2479], ["H", 0.8333, 0.5, 0.2479], ["H", 0.0, 0.8333, 0.2479], ["H", 0.0, 0.3333, 0.2479], ["O", 0.0533, 0.9978, 0.8799], ["Si", 0.935, 0.9954, 0.9009], ["O", 0.468, 0.1075, 0.653], ["Si", 0.2416, 0.8093, 0.8038], ["Si", 0.474, 0.3399, 0.8859], ["B", 0.0847, 0.2945, 0.9108], ["B", 0.197, 0.5268, 0.73], ["O", 0.1987, 0.0031, 0.8388], ["O", 0.6859, 0.5506, 0.6597], ["O", 0.9665, 0.6753, 0.6596], ["Si", 0.9069, 0.4398, 0.7519], ["O", 0.6414, 0.138, 0.823], ["O", 0.4229, 0.6617, 0.9129], ["O", 0.3811, 0.8778, 0.9244], ["O", 0.9243, 0.787, 0.7558], ["Si", 0.0905, 0.3118, 0.815], ["B", 0.8406, 0.2417, 0.6691], ["Si", 0.1399, 0.9224, 0.8684], ["O", 0.8214, 0.647, 0.8042], ["O", 0.3504, 0.1859, 0.966], ["O", 0.3274, 0.234, 0.8693], ["O", 0.2806, 0.9399, 0.886], ["O", 0.7094, 0.0595, 0.7186], ["Si", 0.5347, 0.5061, 0.6446], ["O", 0.4404, 0.3362, 0.6523], ["O", 0.2588, 0.6448, 0.7123], ["O", 0.9609, 0.4688, 0.9676], ["O", 0.8317, 0.1575, 0.9674], ["O", 0.2617, 0.446, 0.7357], ["O", 0.0021, 0.4769, 0.6115], ["Si", 0.4974, 0.7463, 0.6328], ["O", 0.9762, 0.0151, 0.6095], ["O", 0.0984, 0.9381, 0.6454], ["B", 0.7368, 0.0352, 0.9524], ["Si", 0.7852, 0.4779, 0.8043], ["O", 0.7747, 0.2265, 0.8781], ["O", 0.1315, 0.8318, 0.9644], ["O", 0.5702, 0.9587, 0.7599], ["O", 0.2402, 0.8112, 0.6714], ["O", 0.0903, 0.7644, 0.7179], ["O", 0.2217, 0.3873, 0.901], ["Si", 0.271, 0.1763, 0.8377], ["Si", 0.3453, 0.7189, 0.9343], ["O", 0.2003, 0.6731, 0.8237], ["Si", 0.4914, 0.3263, 0.9521], ["O", 0.6355, 0.3285, 0.9655], ["O", 0.8036, 0.4302, 0.8355], ["O", 0.3323, 0.1605, 0.6103], ["Si", 0.1763, 0.5697, 0.8503], ["Si", 0.4637, 0.2598, 0.7826], ["B", 0.7789, 0.2063, 0.7189], ["O", 0.5089, 0.8695, 0.6541], ["O", 0.7226, 0.1325, 0.6565], ["O", 0.8093, 0.0033, 0.7578], ["O", 0.1706, 0.7982, 0.6144], ["O", 0.3566, 0.6794, 0.6119], ["O", 0.0321, 0.153, 0.9153], ["O", 0.438, 0.111, 0.7669], ["O", 0.1537, 0.2226, 0.831], ["Si", 0.0693, 0.4479, 0.947], ["Si", 0.2403, 0.7852, 0.7056], ["O", 0.3937, 0.2277, 0.8139], ["O", 0.6321, 0.3791, 0.7879], ["Si", 0.941, 0.8846, 0.6305], ["O", 0.176, 0.6057, 0.935], ["O", 0.9735, 0.3134, 0.6561], ["O", 0.8664, 0.7312, 0.6115], ["Si", 0.9463, 0.0755, 0.7785], ["O", 0.8549, 0.1913, 0.6087], ["Si", 0.9442, 0.7973, 0.7897], ["Si", 0.7573, 0.3617, 0.8669], ["Si", 0.5628, 0.0331, 0.6441], ["Si", 0.1259, 0.8018, 0.6479], ["O", 0.8304, 0.8353, 0.6567], ["O", 0.3828, 0.9357, 0.821], ["O", 0.9418, 0.9446, 0.7971], ["O", 0.493, 0.4714, 0.9648], ["O", 0.8428, 0.495, 0.8889], ["O", 0.0182, 0.7548, 0.8643], ["Si", 0.9788, 0.8154, 0.9457], ["Si", 0.2363, 0.3368, 0.7621], ["O", 0.8464, 0.6839, 0.965], ["O", 0.1167, 0.6, 0.8793], ["O", 0.3041, 0.8176, 0.7724], ["O", 0.1006, 0.8216, 0.7984], ["O", 0.6963, 0.0568, 0.9269], ["O", 0.3867, 0.7107, 0.967], ["Si", 0.9262, 0.702, 0.7282], ["O", 0.4949, 0.5007, 0.8846], ["O", 0.8497, 0.5313, 0.7347], ["O", 0.6186, 0.3059, 0.6133], ["O", 0.7973, 0.2709, 0.7447], ["O", 0.3694, 0.9271, 0.7216], ["O", 0.6752, 0.8996, 0.9653], ["O", 0.0969, 0.1708, 0.7602], ["O", 0.0024, 0.9704, 0.966], ["Si", 0.4205, 0.9596, 0.7545], ["O", 0.0676, 0.4082, 0.8382], ["O", 0.5349, 0.0128, 0.6101], ["O", 0.5898, 0.3149, 0.8698], ["O", 0.8314, 0.7181, 0.7037], ["O", 0.5297, 0.5099, 0.6103], ["O", 0.0684, 0.4863, 0.7428], ["O", 0.1447, 0.3352, 0.6112], ["B", 0.3961, 0.9358, 0.8976], ["O", 0.4821, 0.6183, 0.6535], ["Si", 0.9968, 0.3289, 0.6227], ["Si", 0.4657, 0.2274, 0.6325], ["B", 0.696, 0.0066, 0.7459], ["O", 0.208, 0.4072, 0.7905], ["O", 0.4767, 0.3037, 0.9191], ["Si", 0.8287, 0.6925, 0.6704], ["O", 0.8888, 0.8649, 0.9227], ["O", 0.997, 0.3475, 0.9201], ["O", 0.3832, 0.3267, 0.7641], ["O", 0.5267, 0.9884, 0.8837], ["O", 0.6404, 0.8171, 0.6116], ["O", 0.7965, 0.9919, 0.8847], ["O", 0.3292, 0.583, 0.8597], ["B", 0.5159, 0.0393, 0.822], ["Si", 0.6995, 0.067, 0.8926], ["O", 0.8364, 0.2888, 0.6956], ["Si", 0.3643, 0.5338, 0.8896], ["Si", 0.9957, 0.6437, 0.8901], ["O", 0.908, 0.4699, 0.7851], ["O", 0.154, 0.3802, 0.9657], ["O", 0.0144, 0.7256, 0.9196], ["O", 0.9416, 0.1926, 0.7999]]}, "structure_after_r2scan": {"lattice_angstrom": [[9.228, 5.328, 0.0], [-9.228, 5.328, 0.0], [0.0, 0.0, 47.486]], "sites_fractional": [["Si", 0.0002, 0.4969, 0.5771], ["Si", 0.1699, 0.8266, 0.5794], ["Si", 0.9978, 0.0025, 0.5761], ["Si", 0.1669, 0.3342, 0.5764], ["Si", 0.3376, 0.6676, 0.5776], ["Si", 0.3313, 0.1632, 0.5761], ["Si", 0.5052, 0.5003, 0.5763], ["Si", 0.6629, 0.8303, 0.577], ["Si", 0.5075, 0.0019, 0.5766], ["Si", 0.6578, 0.3285, 0.5789], ["Si", 0.8401, 0.6775, 0.5781], ["Si", 0.8353, 0.1686, 0.5748], ["C", 0.1679, 0.6633, 0.5645], ["C", 0.3348, 0.9961, 0.5651], ["C", 0.1663, 0.167, 0.5639], ["C", 0.3365, 0.5004, 0.5646], ["C", 0.5002, 0.8333, 0.5632], ["C", 0.4977, 0.3312, 0.5632], ["C", 0.6704, 0.6685, 0.5637], ["C", 0.8296, 0.9978, 0.5635], ["C", 0.6686, 0.1703, 0.5634], ["C", 0.8311, 0.501, 0.567], ["C", 0.0079, 0.8378, 0.5643], ["C", 0.0019, 0.3343, 0.5619], ["Si", 0.1671, 0.6661, 0.5245], ["Si", 0.333, 0.9983, 0.5246], ["Si", 0.1665, 0.1667, 0.524], ["Si", 0.3337, 0.5, 0.5244], ["Si", 0.4999, 0.8332, 0.5239], ["Si", 0.4998, 0.3329, 0.524], ["Si", 0.6677, 0.6673, 0.5242], ["Si", 0.8319, 0.9989, 0.5239], ["Si", 0.6668, 0.1678, 0.524], ["Si", 0.8322, 0.4998, 0.5252], ["Si", 0.0021, 0.8342, 0.5245], ["Si", 0.0006, 0.3338, 0.5233], ["C", 0.1667, 0.5, 0.5109], ["C", 0.3333, 0.8333, 0.5109], ["C", 0.1667, 1.0, 0.5109], ["C", 0.3333, 0.3333, 0.5109], ["C", 0.5, 0.6667, 0.5109], ["C", 0.5, 0.1667, 0.5109], ["C", 0.6667, 0.5, 0.5109], ["C", 0.8333, 0.8333, 0.5109], ["C", 0.6667, 1.0, 0.5109], ["C", 0.8333, 0.3333, 0.5109], ["C", 0.0, 0.6667, 0.5109], ["C", 0.0, 0.1667, 0.5109], ["Si", 0.1667, 0.5, 0.4711], ["Si", 0.3333, 0.8333, 0.4711], ["Si", 0.1667, 1.0, 0.4711], ["Si", 0.3333, 0.3333, 0.4711], ["Si", 0.5, 0.6667, 0.4711], ["Si", 0.5, 0.1667, 0.4711], ["Si", 0.6667, 0.5, 0.4711], ["Si", 0.8333, 0.8333, 0.4711], ["Si", 0.6667, 1.0, 0.4711], ["Si", 0.8333, 0.3333, 0.4711], ["Si", 0.0, 0.6667, 0.4711], ["Si", 0.0, 0.1667, 0.4711], ["C", 0.1667, 0.6667, 0.4578], ["C", 0.3333, 0.0, 0.4578], ["C", 0.1667, 0.1667, 0.4578], ["C", 0.3333, 0.5, 0.4578], ["C", 0.5, 0.8333, 0.4578], ["C", 0.5, 0.3333, 0.4578], ["C", 0.6667, 0.6667, 0.4578], ["C", 0.8333, 0.0, 0.4578], ["C", 0.6667, 0.1667, 0.4578], ["C", 0.8333, 0.5, 0.4578], ["C", 0.0, 0.8333, 0.4578], ["C", 0.0, 0.3333, 0.4578], ["Si", 0.1667, 0.6667, 0.418], ["Si", 0.3333, 0.0, 0.418], ["Si", 0.1667, 0.1667, 0.418], ["Si", 0.3333, 0.5, 0.418], ["Si", 0.5, 0.8333, 0.418], ["Si", 0.5, 0.3333, 0.418], ["Si", 0.6667, 0.6667, 0.418], ["Si", 0.8333, 0.0, 0.418], ["Si", 0.6667, 0.1667, 0.418], ["Si", 0.8333, 0.5, 0.418], ["Si", 0.0, 0.8333, 0.418], ["Si", 0.0, 0.3333, 0.418], ["C", 1.0, 0.5, 0.4049], ["C", 0.1667, 0.8333, 0.4049], ["C", 0.0, 0.0, 0.4049], ["C", 0.1667, 0.3333, 0.4049], ["C", 0.3333, 0.6667, 0.4049], ["C", 0.3333, 0.1667, 0.4049], ["C", 0.5, 0.5, 0.4049], ["C", 0.6667, 0.8333, 0.4049], ["C", 0.5, 1.0, 0.4049], ["C", 0.6667, 0.3333, 0.4049], ["C", 0.8333, 0.6667, 0.4049], ["C", 0.8333, 0.1667, 0.4049], ["Si", 1.0, 0.5, 0.365], ["Si", 0.1667, 0.8333, 0.365], ["Si", 0.0, 0.0, 0.365], ["Si", 0.1667, 0.3333, 0.365], ["Si", 0.3333, 0.6667, 0.365], ["Si", 0.3333, 0.1667, 0.365], ["Si", 0.5, 0.5, 0.365], ["Si", 0.6667, 0.8333, 0.365], ["Si", 0.5, 1.0, 0.365], ["Si", 0.6667, 0.3333, 0.365], ["Si", 0.8333, 0.6667, 0.365], ["Si", 0.8333, 0.1667, 0.365], ["C", 0.1667, 0.6667, 0.3517], ["C", 0.3333, 0.0, 0.3517], ["C", 0.1667, 0.1667, 0.3517], ["C", 0.3333, 0.5, 0.3517], ["C", 0.5, 0.8333, 0.3517], ["C", 0.5, 0.3333, 0.3517], ["C", 0.6667, 0.6667, 0.3517], ["C", 0.8333, 0.0, 0.3517], ["C", 0.6667, 0.1667, 0.3517], ["C", 0.8333, 0.5, 0.3517], ["C", 0.0, 0.8333, 0.3517], ["C", 0.0, 0.3333, 0.3517], ["H", 0.1667, 0.6667, 0.3292], ["H", 0.3333, 0.0, 0.3292], ["H", 0.1667, 0.1667, 0.3292], ["H", 0.3333, 0.5, 0.3292], ["H", 0.5, 0.8333, 0.3292], ["H", 0.5, 0.3333, 0.3292], ["H", 0.6667, 0.6667, 0.3292], ["H", 0.8333, 0.0, 0.3292], ["H", 0.6667, 0.1667, 0.3292], ["H", 0.8333, 0.5, 0.3292], ["H", 0.0, 0.8333, 0.3292], ["H", 0.0, 0.3333, 0.3292], ["Si", 0.9915, 0.4939, 0.0006], ["Si", 0.1559, 0.8275, 0.998], ["Si", 0.0002, 0.9918, 0.9987], ["Si", 0.1631, 0.338, 0.9995], ["Si", 0.3383, 0.6698, 0.9998], ["Si", 0.3313, 0.1683, 0.0004], ["Si", 0.4978, 0.4962, 0.9989], ["Si", 0.671, 0.8443, 0.9986], ["Si", 0.4972, 0.9996, 0.0072], ["Si", 0.6617, 0.3331, 1.0], ["Si", 0.8338, 0.6678, 0.9991], ["Si", 0.8354, 0.1633, 0.0012], ["C", 0.1656, 0.6644, 0.0113], ["C", 0.3276, 0.9968, 0.0121], ["C", 0.1639, 0.1678, 0.0116], ["C", 0.3341, 0.501, 0.0126], ["C", 0.5016, 0.8355, 0.0142], ["C", 0.498, 0.3326, 0.0145], ["C", 0.6641, 0.6693, 0.0105], ["C", 0.8369, 0.9994, 0.0138], ["C", 0.6665, 0.1671, 0.0129], ["C", 0.8283, 0.4985, 0.0131], ["C", 0.9978, 0.8293, 0.0146], ["C", 0.9967, 0.3315, 0.0143], ["Si", 0.1659, 0.6659, 0.0521], ["Si", 0.3313, 0.9989, 0.0533], ["Si", 0.1657, 0.1673, 0.0522], ["Si", 0.3334, 0.4997, 0.0525], ["Si", 0.5006, 0.8332, 0.0539], ["Si", 0.4997, 0.334, 0.0533], ["Si", 0.6666, 0.6677, 0.0518], ["Si", 0.8348, 0.9993, 0.0529], ["Si", 0.6671, 0.1673, 0.0537], ["Si", 0.8322, 0.5002, 0.0528], ["Si", 0.9992, 0.8321, 0.0531], ["Si", 0.9998, 0.3325, 0.0533], ["C", 0.1667, 0.5, 0.0662], ["C", 0.3333, 0.8333, 0.0662], ["C", 0.1667, 1.0, 0.0662], ["C", 0.3333, 0.3333, 0.0662], ["C", 0.5, 0.6667, 0.0662], ["C", 0.5, 0.1667, 0.0662], ["C", 0.6667, 0.5, 0.0662], ["C", 0.8333, 0.8333, 0.0662], ["C", 0.6667, 1.0, 0.0662], ["C", 0.8333, 0.3333, 0.0662], ["C", 0.0, 0.6667, 0.0662], ["C", 0.0, 0.1667, 0.0662], ["Si", 0.1667, 0.5, 0.106], ["Si", 0.3333, 0.8333, 0.106], ["Si", 0.1667, 1.0, 0.106], ["Si", 0.3333, 0.3333, 0.106], ["Si", 0.5, 0.6667, 0.106], ["Si", 0.5, 0.1667, 0.106], ["Si", 0.6667, 0.5, 0.106], ["Si", 0.8333, 0.8333, 0.106], ["Si", 0.6667, 1.0, 0.106], ["Si", 0.8333, 0.3333, 0.106], ["Si", 0.0, 0.6667, 0.106], ["Si", 0.0, 0.1667, 0.106], ["C", 0.1667, 0.6667, 0.1193], ["C", 0.3333, 0.0, 0.1193], ["C", 0.1667, 0.1667, 0.1193], ["C", 0.3333, 0.5, 0.1193], ["C", 0.5, 0.8333, 0.1193], ["C", 0.5, 0.3333, 0.1193], ["C", 0.6667, 0.6667, 0.1193], ["C", 0.8333, 0.0, 0.1193], ["C", 0.6667, 0.1667, 0.1193], ["C", 0.8333, 0.5, 0.1193], ["C", 0.0, 0.8333, 0.1193], ["C", 0.0, 0.3333, 0.1193], ["Si", 0.1667, 0.6667, 0.1591], ["Si", 0.3333, 0.0, 0.1591], ["Si", 0.1667, 0.1667, 0.1591], ["Si", 0.3333, 0.5, 0.1591], ["Si", 0.5, 0.8333, 0.1591], ["Si", 0.5, 0.3333, 0.1591], ["Si", 0.6667, 0.6667, 0.1591], ["Si", 0.8333, 0.0, 0.1591], ["Si", 0.6667, 0.1667, 0.1591], ["Si", 0.8333, 0.5, 0.1591], ["Si", 0.0, 0.8333, 0.1591], ["Si", 0.0, 0.3333, 0.1591], ["C", 1.0, 0.5, 0.1722], ["C", 0.1667, 0.8333, 0.1722], ["C", 0.0, 0.0, 0.1722], ["C", 0.1667, 0.3333, 0.1722], ["C", 0.3333, 0.6667, 0.1722], ["C", 0.3333, 0.1667, 0.1722], ["C", 0.5, 0.5, 0.1722], ["C", 0.6667, 0.8333, 0.1722], ["C", 0.5, 1.0, 0.1722], ["C", 0.6667, 0.3333, 0.1722], ["C", 0.8333, 0.6667, 0.1722], ["C", 0.8333, 0.1667, 0.1722], ["Si", 1.0, 0.5, 0.2121], ["Si", 0.1667, 0.8333, 0.2121], ["Si", 0.0, 0.0, 0.2121], ["Si", 0.1667, 0.3333, 0.2121], ["Si", 0.3333, 0.6667, 0.2121], ["Si", 0.3333, 0.1667, 0.2121], ["Si", 0.5, 0.5, 0.2121], ["Si", 0.6667, 0.8333, 0.2121], ["Si", 0.5, 1.0, 0.2121], ["Si", 0.6667, 0.3333, 0.2121], ["Si", 0.8333, 0.6667, 0.2121], ["Si", 0.8333, 0.1667, 0.2121], ["C", 0.1667, 0.6667, 0.2254], ["C", 0.3333, 0.0, 0.2254], ["C", 0.1667, 0.1667, 0.2254], ["C", 0.3333, 0.5, 0.2254], ["C", 0.5, 0.8333, 0.2254], ["C", 0.5, 0.3333, 0.2254], ["C", 0.6667, 0.6667, 0.2254], ["C", 0.8333, 0.0, 0.2254], ["C", 0.6667, 0.1667, 0.2254], ["C", 0.8333, 0.5, 0.2254], ["C", 0.0, 0.8333, 0.2254], ["C", 0.0, 0.3333, 0.2254], ["H", 0.1667, 0.6667, 0.2479], ["H", 0.3333, 0.0, 0.2479], ["H", 0.1667, 0.1667, 0.2479], ["H", 0.3333, 0.5, 0.2479], ["H", 0.5, 0.8333, 0.2479], ["H", 0.5, 0.3333, 0.2479], ["H", 0.6667, 0.6667, 0.2479], ["H", 0.8333, 0.0, 0.2479], ["H", 0.6667, 0.1667, 0.2479], ["H", 0.8333, 0.5, 0.2479], ["H", 0.0, 0.8333, 0.2479], ["H", 0.0, 0.3333, 0.2479], ["O", 0.0625, 0.9798, 0.8809], ["Si", 0.9381, 0.9755, 0.9004], ["O", 0.4656, 0.1028, 0.6526], ["Si", 0.2485, 0.7828, 0.8031], ["Si", 0.4766, 0.3164, 0.8862], ["B", 0.0855, 0.2755, 0.9109], ["B", 0.2058, 0.5077, 0.7301], ["O", 0.1957, 0.9773, 0.8381], ["O", 0.6861, 0.5401, 0.658], ["O", 0.9674, 0.6599, 0.6584], ["Si", 0.9245, 0.419, 0.7536], ["O", 0.6499, 0.1019, 0.8218], ["O", 0.427, 0.636, 0.9137], ["O", 0.3877, 0.857, 0.9227], ["O", 0.931, 0.7567, 0.7553], ["Si", 0.0958, 0.2877, 0.815], ["B", 0.8484, 0.2364, 0.6696], ["Si", 0.1421, 0.8997, 0.8681], ["O", 0.8235, 0.6196, 0.8036], ["O", 0.349, 0.1783, 0.9664], ["O", 0.3347, 0.2058, 0.869], ["O", 0.2849, 0.9147, 0.8843], ["O", 0.7324, 0.0394, 0.7188], ["Si", 0.5337, 0.5018, 0.6442], ["O", 0.4366, 0.3324, 0.652], ["O", 0.2636, 0.6181, 0.7104], ["O", 0.9658, 0.4627, 0.967], ["O", 0.8272, 0.1504, 0.967], ["O", 0.2595, 0.4157, 0.7347], ["O", 0.0023, 0.4739, 0.6113], ["Si", 0.5009, 0.7456, 0.6327], ["O", 0.9785, 0.0067, 0.6104], ["O", 0.1008, 0.9254, 0.6463], ["B", 0.7381, 0.0259, 0.9519], ["Si", 0.7867, 0.4505, 0.8043], ["O", 0.7836, 0.2048, 0.8771], ["O", 0.1339, 0.8247, 0.9643], ["O", 0.5747, 0.935, 0.7577], ["O", 0.241, 0.7888, 0.6702], ["O", 0.0901, 0.7321, 0.7164], ["O", 0.2241, 0.3635, 0.9012], ["Si", 0.2773, 0.1511, 0.8374], ["Si", 0.3502, 0.6999, 0.9338], ["O", 0.2112, 0.648, 0.823], ["Si", 0.4902, 0.3175, 0.9525], ["O", 0.6347, 0.3212, 0.9658], ["O", 0.7987, 0.403, 0.8359], ["O", 0.3299, 0.1566, 0.6103], ["Si", 0.1798, 0.5461, 0.8502], ["Si", 0.4669, 0.2328, 0.782], ["B", 0.8059, 0.1858, 0.7202], ["O", 0.5167, 0.871, 0.6541], ["O", 0.723, 0.1391, 0.6571], ["O", 0.8083, 0.9675, 0.7597], ["O", 0.1714, 0.7924, 0.6137], ["O", 0.3594, 0.6785, 0.612], ["O", 0.0271, 0.1328, 0.9151], ["O", 0.4421, 0.0859, 0.7656], ["O", 0.1672, 0.207, 0.8311], ["Si", 0.0709, 0.4348, 0.9467], ["Si", 0.2419, 0.7578, 0.7043], ["O", 0.3991, 0.1982, 0.8134], ["O", 0.6358, 0.3511, 0.7872], ["Si", 0.9439, 0.8753, 0.6312], ["O", 0.1803, 0.5897, 0.9339], ["O", 0.9782, 0.31, 0.6558], ["O", 0.8665, 0.725, 0.6115], ["Si", 0.9506, 0.047, 0.7789], ["O", 0.8563, 0.1884, 0.6088], ["Si", 0.9496, 0.7683, 0.7892], ["Si", 0.7623, 0.3396, 0.8676], ["Si", 0.5659, 0.0337, 0.644], ["Si", 0.1275, 0.788, 0.6473], ["O", 0.8361, 0.8234, 0.658], ["O", 0.3858, 0.9136, 0.8203], ["O", 0.9524, 0.9175, 0.7968], ["O", 0.4916, 0.4633, 0.9647], ["O", 0.8487, 0.4732, 0.8893], ["O", 0.017, 0.7332, 0.8645], ["Si", 0.9801, 0.801, 0.9457], ["Si", 0.2372, 0.3096, 0.7616], ["O", 0.8481, 0.6723, 0.9652], ["O", 0.1196, 0.5811, 0.8786], ["O", 0.312, 0.7936, 0.7718], ["O", 0.1043, 0.7889, 0.798], ["O", 0.7017, 0.0418, 0.9257], ["O", 0.3874, 0.7004, 0.967], ["Si", 0.9277, 0.6681, 0.7279], ["O", 0.4967, 0.4764, 0.8835], ["O", 0.8558, 0.4983, 0.7355], ["O", 0.6154, 0.3019, 0.6131], ["O", 0.8343, 0.2477, 0.7464], ["O", 0.3691, 0.8998, 0.7206], ["O", 0.6758, 0.8913, 0.9652], ["O", 0.0973, 0.144, 0.7596], ["O", 0.0005, 0.9598, 0.9658], ["Si", 0.4243, 0.9342, 0.7532], ["O", 0.0715, 0.3846, 0.838], ["O", 0.5382, 0.0115, 0.6102], ["O", 0.5952, 0.2882, 0.8724], ["O", 0.8292, 0.6823, 0.7038], ["O", 0.527, 0.5059, 0.61], ["O", 0.0925, 0.49, 0.7462], ["O", 0.1459, 0.333, 0.6109], ["B", 0.4014, 0.9132, 0.8959], ["O", 0.4868, 0.6178, 0.6534], ["Si", 0.9985, 0.3267, 0.6224], ["Si", 0.4631, 0.2236, 0.6324], ["B", 0.705, 0.98, 0.7457], ["O", 0.2092, 0.381, 0.7897], ["O", 0.4732, 0.2877, 0.9197], ["Si", 0.8303, 0.6754, 0.6701], ["O", 0.89, 0.8465, 0.9225], ["O", 0.0008, 0.3321, 0.9201], ["O", 0.3839, 0.2991, 0.7639], ["O", 0.5324, 0.9664, 0.8821], ["O", 0.6432, 0.8145, 0.6116], ["O", 0.7988, 0.967, 0.8837], ["O", 0.3318, 0.5602, 0.8603], ["B", 0.5223, 0.0087, 0.8214], ["Si", 0.7045, 0.045, 0.8913], ["O", 0.8562, 0.2725, 0.6973], ["Si", 0.3673, 0.5099, 0.8899], ["Si", 0.9992, 0.6243, 0.8904], ["O", 0.9133, 0.4425, 0.7867], ["O", 0.1539, 0.368, 0.9659], ["O", 0.016, 0.7072, 0.9197], ["O", 0.9473, 0.1628, 0.8008]]}, "definitions": "The barrier for holes is the channel's valence edge less the insulator's, and that for electrons is the insulator's conduction edge less the channel's. By our own rule, the glass's valence edge passes over one filled level for every 20 anions, which in oxides usually puts it 0.2 to 0.7 eV under the highest, and with nitrogen can put it further. Its conduction edge passes over up to as many empty levels that are spread over fewer than ten atoms.", "run_times": ["r²SCAN and HSE06 on the channel's crystal (8 atoms): 8 s on 16 vCPUs (Intel Xeon).", "melt, quench and vibrations of the glass with PET-MAD, 6 runs (116 atoms): 1,017 to 2,958 s each on 4 vCPUs (AMD EPYC, Intel Xeon).", "r²SCAN relaxation of the glass in the DFT code, 6 runs (116 atoms): 87 to 425 s each on 16 vCPUs (AMD EPYC, Intel Xeon).", "levels of the glass in the DFT code, once with HSE06 and twice with dielectric-dependent PBE0, 6 runs (116 atoms): 215 to 599 s each on 16 vCPUs (AMD EPYC, Intel Xeon).", "melt and quench of the insulator on the channel with PET-MAD, 10 runs (296 atoms): 900 to 2,930 s each on 16 vCPUs (AMD EPYC, Intel Xeon).", "r²SCAN relaxation of the stack in the DFT code, 10 runs (392 atoms): 201 to 431 s each on 16 vCPUs (Intel Xeon)."]}